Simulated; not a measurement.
{"formula": "Au3F8", "space_group": "P2_1/c", "property": "band gap", "method": {"name": "HSE06, without phonons or spin–orbit coupling, but for the values that name the coupling", "program": "dft", "known_error": "We have no test on such magnets, and in our tests on 44 magnetic insulators of 3d metals HSE06 missed the measured gap by 0.7 eV on average."}, "notes": ["The least direct gap is taken within one spin.", "HSE06's band edges were sought on its k-mesh, at points where the ground state's bands lie at or near their edges, and where its own levels pointed to a narrower gap. So a place that symmetry doesn't fix is usually taken from those bands, and is only rough.", "That is with the moments along c, and is only an estimate, since a magnet's band edges may be other states in the two methods.", "Coordinates of k are in the reciprocal axes of the conventional cell.", "The remaining notes are on the crystal's structure and ground state.", "r²SCAN+rVV10 can choose the wrong magnetic order, or give one to a crystal that really has none."], "caution": "The crystal's structure or ground state is in some doubt; see the notes after the results.", "values": {"band_gap_eV": 2.7, "gap_type": "between opposite spins", "valence_top_at": "Γ", "conduction_bottom_at": "near k = (0.14, 0, −0.46)", "least_direct_gap_eV": 2.99, "least_direct_gap_at": "near k = (0.02, 0, 0.32)", "band_gap_with_spin_orbit_eV": 2.6, "sizes_of_the_largest_moments_within_atomic_spheres_μB": {"Au": 0.62}}, "structure": {"cell": {"a": 5.117, "b": 10.645, "c": 7.63, "beta": 132.19}, "sites": [["Au", "2a", 0, 0, 0], ["Au", "4e", 0.1346, 0.1805, 0.4523], ["F", "4e", 0.0545, 0.6553, 0.7052], ["F", "4e", 0.1832, 0.5976, 0.3599], ["F", "4e", 0.3384, 0.0223, 0.6067], ["F", "4e", 0.4178, 0.2306, 0.2468]], "relaxed_in": "r²SCAN+rVV10", "starting_structure": "a measured one from the Crystallography Open Database"}, "ground_state": {"method": "r²SCAN+rVV10", "program": "dft", "energy_above_hull_meV_per_atom": 0, "band_gap_eV": 1.16, "band_gap_with_spin_orbit_eV": 1.06, "magnetic_order": "ferromagnetic", "kind_of_order_is_decided_in_this_method": false}, "notes_on_the_results": {"notes": ["The valence top is in the majority spin, and the conduction bottom in the other.", "The gap with spin–orbit coupling is HSE06's, less the 0.10 eV that the coupling takes from the gap in r²SCAN+rVV10 on this structure.", "The remaining notes are on the crystal's structure and ground state.", "The magnetic order is undecided, since the lowest states are too close to rank with confidence.", "The gap depends on the order: in r²SCAN+rVV10 and on the same k-points, another state, with opposed spins and no net moment, has a gap that is 0.07 eV wider."]}, "run_times": {"this_property": ["HSE06 single point with band energies (22 atoms, 24 k-points, bands at 6 k-points, spin-polarised): 75 s on 16 vCPUs (AMD EPYC)."]}}